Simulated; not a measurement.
{"formula": "CeAcPa2O8", "space_group": "I-4m2", "property": "band gap", "method": {"name": "HSE06, without phonons or spin–orbit coupling", "program": "dft", "known_error": "We have no test on such magnets, and in our tests on 44 magnetic insulators of 3d metals HSE06 missed the measured gap by 0.7 eV on average."}, "notes": ["The least direct gap is taken within one spin.", "Spin–orbit coupling, which is left out, may narrow this gap, as it does those of UO₃'s forms by 0.4 to 1.0 eV (Wei et al., 2025).", "Without it, HSE06's gaps for four of those are 0.3 to 1.3 eV wider than the measured ones.", "Coordinates of k are in the reciprocal axes of the conventional cell.", "The remaining notes are on the crystal's structure and ground state.", "Few compounds of Pa have been made, so a missing competing phase is likelier than usual.", "r²SCAN leaves the 4f electron of trivalent Ce at the Fermi level, which can make an insulator a metal. A partly filled 4f shell has several states in r²SCAN, and a calculation can end in one that is up to 0.1 eV per atom above the lowest.", "r²SCAN can choose the wrong magnetic order, or give one to a crystal that really has none."], "caution": "The crystal's structure or ground state is in some doubt; see the notes after the results.", "structure": {"cell": {"a": 5.593, "c": 10.941}, "sites": [["Ce", "2a", 0, 0, 0], ["Ac", "2c", 0, 0.5, 0.25], ["Pa", "2b", 0, 0, 0.5], ["Pa", "2d", 0, 0.5, 0.75], ["O", "16j", 0.225, 0.2553, 0.6228]], "relaxed_in": "r²SCAN", "starting_structure": "a calculated one from the Alexandria database"}, "values": {"band_gap_eV": 1.78, "gap_type": "indirect, but nearly direct", "valence_top_at": "zone-boundary point k = (0, 0, 1)", "conduction_bottom_at": "zone-boundary point k = (0.5, 0, 0.5)", "least_direct_gap_eV": 1.8, "least_direct_gap_at": "zone-boundary point k = (0.5, 0, 0.5)", "band_gap_with_spin_orbit_eV": null, "sizes_of_the_largest_moments_within_atomic_spheres_μB": {"Ce": 0.94}}, "ground_state": {"method": "r²SCAN", "program": "dft", "energy_above_hull_meV_per_atom": 48, "band_gap_eV": 0.11, "band_gap_with_spin_orbit_eV": 0.08, "magnetic_order": "ferromagnetic"}, "notes_on_the_results": {"notes": ["Both edges belong to the majority spin.", "HSE06 was started in more than one way, since it can stay in whichever state of an open shell it begins with.", "The run that is given began from a filling of the orbitals that a search in PBEsol+U had found, with a U on the d or f orbitals in its semilocal first stage alone.", "It ends 9.0 meV per atom below the state that HSE06 reaches from r²SCAN's moments alone, on the same structure.", "HSE06 with spin–orbit coupling isn't set up here for magnets. The change that the coupling makes in r²SCAN would leave a gap of 1.75 eV, but what it does to this partly filled shell there needn't hold in HSE06.", "The remaining notes are on the crystal's structure and ground state.", "A distortion to a lower symmetry strains the crystal by up to 0.5% and shifts atoms by up to 0.04 Å, which is averaged out in the structure that is given."]}, "run_times": {"this_property": ["HSE06 single point with band energies, 3 runs (12 atoms, 45 k-points, spin-polarised): from 8.2 min (bands at 8 k-points) to 10 min (bands at 7 k-points) on 16 vCPUs (Intel Xeon), summing to 28 min.", "PBEsol+U single point (12 atoms, 16 k-points, spin-polarised): 51 s on 4 vCPUs (Intel Xeon).", "PBEsol+U single point (12 atoms, 16 k-points, spin-polarised): 6 s on 16 vCPUs (Intel Xeon).", "PBEsol+U search for the lowest filling of the orbitals (12 atoms, 16 k-points, spin-polarised, light settings): 79 s on 4 vCPUs (Intel Xeon).", "Together these used 7.7 vCPU-hours."]}}